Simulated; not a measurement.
{"formula": "CuBSe2", "space_group": "I-42d", "property": "point defect", "of": {"defect": "interstitial Cu"}, "method": {"name": "r²SCAN supercell at one k-point, searched from several starting structures in PBEsol, corrected for its size, and set against HSE06's band edges", "program": "VASP 6.6.1, with our DFT code for the band edges and the permittivity, and pydefect 0.10.1 for the correction", "known_error": "This sort of defect wasn't checked systematically, but donors' levels deeper than 0.1 eV were 0.4 eV from measured ones on average, and anion vacancies' 0.6 eV; formation energies were 0.5 eV off for Schottky and Frenkel pairs, nearly all in halides, and a like calculation of neutral oxygen vacancies was 0.8 eV off."}, "notes": ["Each charge's spin was chosen in PBEsol, at a k-point that splits degenerate levels, so a higher one may be the true one. Only its likeliest places were calculated, so a lower one may have been missed. Only the nearest neighbours are listed, so longer bonds may be left out.", "The remaining notes are on the crystal's structure and ground state.", "r²SCAN puts Cu's and Ag's filled d levels too high, so such a compound's gap is typically 0.6 to 1.1 eV too narrow, and can close."], "caution": "Some of these results are doubtful; see the notes after them.", "structure": {"cell": {"a": 5.287, "c": 9.67}, "sites": [["Cu", "4a", 0, 0, 0], ["B", "4b", 0, 0, 0.5], ["Se", "8d", 0.2963, 0.25, 0.125]], "relaxed_in": "r²SCAN", "starting_structure": "a calculated one from the Materials Project"}, "values": {"host_band_gap_eV": 2.39, "stable_charges": [1, -1, -2], "transition_levels": [{"charges": "+1/-1", "above_valence_band_eV": 1.79, "below_conduction_band_eV": 0.6}, {"charges": "-1/-2", "above_valence_band_eV": 2.25, "below_conduction_band_eV": 0.14}], "formation_energy_with_fermi_level_at_valence_band_top_eV": {"+1": 1.55, "0": 3.51, "-1": 5.13, "-2": 7.39, "-3": 10.29}, "formation_energy_with_fermi_level_in_mid_gap_eV": 2.75, "growth_for_these_energies": {"favours_the_defect": "most", "chemical_potentials_from_elements_at_0_K_eV": {"Cu": -0.13}, "in_equilibrium_with": ["the phases into which the crystal would decompose, in its place", "solid Cu₃BSe₄ from Alexandria", "solid B₇Se₃ from our own calculations"]}, "opposite_growth": {"chemical_potentials_from_elements_at_0_K_eV": {"Cu": -0.33}, "in_equilibrium_with": ["the phases into which the crystal would decompose, in its place", "solid BSe₂ from the Materials Project"], "adds_to_formation_energy_eV": 0.21}, "unpaired_electrons": {"+1": 0, "-1": 0, "-2": 1}, "capture_of_a_carrier": {"charge_before": -1, "captures": "hole", "zero_phonon_line_eV": 1.62, "relaxation_energy_eV": 0.21, "mean_phonon_energy_meV": 50, "huang_rhys_factor": null, "classical_barrier_to_nonradiative_capture_eV": 2.34, "emission_peak_if_radiative_eV": 1.41, "emission_width_at_300_K_eV": 0.28}}, "ground_state": {"method": "r²SCAN", "program": "our DFT code", "energy_above_hull_meV_per_atom": 42, "magnetic_order": "none"}, "notes_on_the_results": {"notes": ["Charges from +3 to −3 were calculated, in a supercell of 48 atoms whose images lie 9.7 Å apart. There, at one mean-value k-point, away from Γ, VASP relaxed 13 defect structures with PBEsol, and then, with r²SCAN, the best at each charge that the defect held. A relaxation stops, often at its first step in the second functional, once it is predicted to gain under 4 meV more in the first or 8 meV in the second, and that gain is counted. One that runs out of steps may have up to 50 meV left. The size correction (after Kumagai and Oba) uses a static permittivity of 9.9.", "Aligned by the mean electrostatic potential, HSE06's valence-band top lies 0.58 eV below r²SCAN's, and its conduction-band bottom 0.10 eV above r²SCAN's, whose gap is 1.72 eV with the supercell's settings. Unless it is said below, a deep level stays put while those edges move, so its depth changes by that edge's shift.", "The level (+1/−1) takes more than one electron at once (negative U), and there the charge 0 lies 0.17 eV higher.", "At a charge of +1, it has 2 B at 2.25 to 2.28 Å, 2 Cu at 2.37 Å and 5 Se at 2.48 to 2.69 Å. At a charge of −1, it has 2 B at 1.98 to 2.24 Å, 1 Se at 2.31 Å and 2 Cu at 2.35 Å, and one B atom has moved 1.1 Å towards it. At a charge of −2, with one unpaired electron and 53% of the atoms' spin on one B and one Cu, it has 2 B at 1.97 to 2.07 Å, 1 Se at 2.22 Å and 2 Cu at 2.38 to 2.52 Å, and one B atom has moved 1.1 Å towards it.", "These energies put the crystal 42 meV per atom above its competing phases of other formulas, so it is taken as level with them, which narrows the chemical potentials' range or fixes them. From its element at 0 K, whatever else that would form, it costs 0.13 eV less.", "At a charge of −1 the defect can capture a hole from the valence-band top, which frees 1.62 eV. The atoms then move, by 3.0 amu^½ Å in mass-weighted distance, and give 0.21 eV to phonons, so the emission peaks at 1.41 eV. Of that relaxation, 0.02 eV is the correction for the cell's size, mostly for the ions' polarisation beyond it. The motion and its forces are only those within the cell. By the forces that set off that motion, the phonons' mean energy is 50 meV, and so the Huang–Rhys factor is 4.3. That makes the band 0.24 eV wide at half its height in the cold, and 0.28 eV at 300 K. The two states' parabolas cross 2.3 eV up, which is the classical barrier to capture without light. Any error in HSE06's gap passes into these energies. This capture is at the level (0/−1), 1.62 eV above the valence-band top and 0.77 eV below the conduction-band bottom. That isn't among the levels above, since the state at a charge of 0 misses being stable by 0.17 eV where it comes nearest. In that state, with one unpaired electron and 51% of the atoms' spin on one B and one Cu, it has 2 B at 2.08 to 2.37 Å, 2 Cu at 2.34 Å and 3 Se at 2.37 to 2.52 Å, and one B atom has moved 0.7 Å towards it. Stiff modes rule the phonons' mean energy, and far softer ones the atoms' motion, so that Huang–Rhys factor can't be trusted. In our tests in GaN, this method's emission peaks were 0.15 to 0.9 eV too low.", "At a charge of −3 at least one starting structure didn't settle, or rearranged the whole cell, and is left out. Where Cu has a partly filled d or f shell, its levels are less sure, since r²SCAN misplaces such a shell. That near the conduction-band bottom, and at so high a charge, (−1/−2) may not lie in the gap at all, given the error of the correction for the cell's size.", "These further numbers aren't settled. At a charge of 0 the search for a trapped electron found one that is bound by 0.56 eV, but only 21% of it lies on its leading atom. The distortion that traps the electron costs 1.19 eV, so that its light would peak at 0.64 eV."]}, "run_times": {"this_property": ["Our DFT code, r²SCAN single point (8 atoms, 75 k-points): 4 s on 4 vCPUs (AMD EPYC).", "Our DFT code, HSE06 single point with band energies (8 atoms, 75 k-points, bands at 2 k-points): 17 s on 16 vCPUs (AMD EPYC).", "Our DFT code, r²SCAN single point with band energies (8 atoms, 147 k-points, bands at 4 k-points): 13 s on 4 vCPUs (AMD EPYC).", "Our DFT code, r²SCAN DFPT Γ-point phonons, permittivity and Born charges with their ground state (8 atoms, 5×5×5 k-mesh, 5×5×5 k-mesh for the density and further k-points of its own for the field's response): 31 s on 16 vCPUs (Intel Xeon).", "pydefect, finite-size charge corrections, 20 runs: 2 to 3 s each on 4 vCPUs (Intel Xeon), summing to 41 s.", "Its runs, timed or not, include those on the perfect crystal, and any on an element, but not those behind its hull of competing phases."]}}